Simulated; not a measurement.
{"material": "amorphous B₆₈H₁₂C₁₁N₉ at 2.025 g/cm³", "family": "covalent amorphous films", "design": {"base": "B", "second": "N", "second_percent": 9, "third": "H", "third_percent": 12, "fourth": "C", "fourth_percent": 11, "packing": 78}, "nominal_atomic_percent": {"B": 68.0, "C": 11.0, "H": 12.0, "N": 9.0}, "method": "One cell of this glass, which learned potentials quenched from the melt and DFT then relaxed. One cell's values scatter about the glass's. Springs hindered gas molecules from forming while it was hot, and where there is Si they also hinder any O from bonding to C or H. The density is an input. So fast a quench leaves far more dangling bonds than a real film has, and the composition may really crystallise or unmix. VASP then calculated the cells in r²SCAN+rVV10 at one k-point, without spin. A cell counts as relaxed if no force is over 0.15 eV/Å. A learned potential proposes how the ions follow a strain or a field, and directions in which it slides are pinned. That can leave one cell's modulus a fifth too high. The moduli are Voigt's averages, an upper bound. Neighbours are counted within 0.4 Å of the sum of their covalent radii but not across four-membered rings, and their means are over the atoms other than hydrogen. The mean bond length averages each kind of bond's median, and leaves out bonds to hydrogen. The formation energy is from the elements' crystals and molecules, whose runs had their own cutoff and k-meshes, with no correction. The electrons' responses are plain r²SCAN's. The spectrum is of independent electrons on a finer mesh, with the empty bands raised by HSE06's shift. The index is at 633 nm, from ε∞ in a finite field, with that spectrum's dispersion. A defect's absorption can pull a cell's index below √ε∞.", "check_against_measurements": {"summary": "Against measurements on deposited films, at their measured densities, this method's mean error, and its root-mean-square error in a change, were: Young's modulus 15% high and 31% (9 cases, and 4 with no value); index 31% high and 76% (10 cases, and 7 with no value); dielectric constant κ 4% low and 23% (13 cases, and 1 with no value). Over amorphous materials of all sorts, they were 1% high and 2% for 50 bond lengths, and 1% high and 13% for 53 coordination numbers. The index did no better than predicting no change. No formation energy or thermal conductivity was compared.", "properties": {"Young's modulus": {"bar": "missed, with an error in a change of 31%, against a bar of 22% and 143% for predicting no change", "least_change_taken_as_resolved": "37%"}, "dielectric constant κ": {"bar": "missed, with an error in a change of 23%, against a bar of 15% and 40% for predicting no change", "least_change_taken_as_resolved": "27%"}, "mean bond length": {"bar": "missed, with an error in a change of 2.7% among films, against a bar of 2% and 22% for predicting no change", "least_change_taken_as_resolved": "4%"}, "mean coordination number": {"bar": "missed, with an error in a change of 13% (15% among films), against a bar of 10% and 69% for predicting no change", "least_change_taken_as_resolved": "17%"}}, "failed": {"refractive index": "an error in a change of 76%, against a bar of 3.5% and 18% for predicting no change"}}, "doubts": ["Its gap in r²SCAN is under 0.25 eV on the spectrum's finer mesh, and defect levels often inflate such a cell's ε∞, which here is 9.3."], "atoms_in_the_cell": {"B": 72, "C": 12, "H": 13, "N": 9}, "density_g_per_cm3": 2.025, "youngs_modulus_gpa": 231.077, "mean_coordination": 4.828, "mean_bond_length_angstrom": 1.734, "formation_energy_ev_per_atom": 0.008, "pressure_gpa": -4.371, "static_dielectric_constant": 12.224, "refractive_index": 2.803, "bulk_modulus_gpa": 130.646, "shear_modulus_gpa": 95.866, "electronic_dielectric_constant": 9.327, "hse06_gap_between_levels_at_gamma_ev": 1.043, "failures": [], "structure_from_the_learned_potential": {"cubic_cell_side_angstrom": 9.548, "positions_angstrom": {"B": [[6.208, 5.669, 9.111], [1.553, 4.959, 1.984], [9.321, 8.595, 0.292], [7.174, 4.433, 1.721], [9.526, 8.946, 4.75], [6.569, 2.541, 6.079], [1.924, 2.722, 5.117], [6.626, 4.517, 5.966], [5.029, 0.161, 5.52], [3.115, 6.967, 6.433], [5.697, 5.347, 7.415], [6.899, 9.409, 0.086], [6.809, 7.27, 5.267], [2.914, 3.362, 2.871], [2.447, 0.932, 3.631], [5.687, 5.963, 5.747], [1.15, 7.655, 4.384], [3.132, 8.327, 7.62], [5.593, 6.993, 3.887], [9.411, 7.402, 5.685], [8.933, 6.347, 2.421], [0.397, 0.164, 7.61], [2.305, 7.125, 3.184], [5.596, 0.527, 8.589], [5.528, 1.989, 7.456], [6.448, 6.451, 2.408], [7.844, 0.474, 5.367], [5.313, 3.853, 3.362], [6.294, 8.617, 7.969], [8.479, 0.67, 2.116], [7.148, 7.657, 9.27], [6.254, 8.248, 1.344], [4.206, 5.643, 6.478], [9.442, 6.039, 0.007], [6.317, 3.621, 7.476], [6.685, 8.174, 3.166], [3.19, 5.631, 2.645], [5.172, 9.539, 0.703], [8.056, 9.264, 3.58], [3.907, 7.018, 3.512], [9.435, 1.012, 9.107], [8.809, 7.443, 3.797], [2.0, 9.269, 4.796], [8.913, 8.96, 6.403], [9.081, 2.782, 5.667], [4.07, 1.602, 8.536], [2.776, 7.627, 4.862], [0.029, 7.904, 7.725], [1.434, 6.572, 5.866], [1.674, 7.303, 1.297], [5.788, 6.738, 0.799], [4.506, 8.645, 8.633], [6.981, 8.716, 6.324], [3.538, 8.797, 5.953], [8.123, 5.093, 5.457], [0.808, 0.594, 5.896], [4.547, 7.901, 0.741], [4.002, 2.479, 6.787], [5.532, 7.156, 8.721], [2.25, 0.247, 7.034], [1.636, 0.382, 1.089], [3.582, 4.082, 6.036], [4.804, 5.474, 3.444], [1.568, 8.591, 8.371], [3.334, 7.207, 1.784], [1.057, 4.891, 5.725], [4.334, 2.759, 4.967], [1.04, 2.208, 1.805], [4.365, 4.194, 7.6], [5.033, 4.514, 4.968], [6.446, 9.068, 4.723], [1.79, 7.044, 7.617]], "C": [[2.881, 1.617, 7.502], [5.174, 1.708, 5.871], [8.225, 6.599, 5.095], [3.058, 2.322, 4.066], [1.343, 8.594, 0.459], [8.377, 0.371, 0.559], [6.908, 4.426, 0.185], [4.143, 4.261, 2.391], [8.736, 7.375, 9.052], [0.632, 6.083, 1.43], [6.671, 3.333, 2.757], [7.12, 3.465, 8.795]], "H": [[6.453, 2.356, 2.309], [4.01, 2.242, 9.537], [2.105, 2.333, 7.769], [8.561, 2.764, 1.997], [7.345, 3.203, 3.6], [1.729, 2.079, 9.295], [1.824, 6.118, 8.38], [4.707, 0.743, 1.5], [4.343, 4.236, 1.32], [9.188, 2.216, 3.408], [7.656, 2.549, 9.025], [9.438, 5.044, 8.907], [3.782, 4.24, 8.633]], "N": [[1.685, 3.546, 2.101], [1.001, 1.671, 0.328], [7.696, 5.66, 2.325], [9.147, 2.032, 2.404], [1.864, 1.002, 2.311], [0.721, 2.012, 5.482], [7.851, 1.973, 5.676], [2.15, 4.007, 5.698], [9.265, 4.255, 5.616]]}}, "structure_relaxed_by_dft": {"cubic_cell_side_angstrom": 9.548, "positions_angstrom": {"B": [[6.139, 5.549, 9.275], [1.56, 5.047, 2.106], [9.377, 8.599, 0.252], [7.222, 4.414, 1.781], [9.545, 8.942, 4.749], [6.566, 2.53, 6.056], [1.899, 2.685, 5.058], [6.588, 4.435, 6.115], [4.935, 0.14, 5.484], [3.071, 6.947, 6.418], [5.57, 5.221, 7.578], [6.945, 9.421, 9.496], [6.63, 7.142, 5.338], [2.919, 3.322, 2.892], [2.402, 0.895, 3.629], [5.741, 5.921, 6.011], [1.12, 7.563, 4.349], [3.155, 8.327, 7.585], [5.713, 7.482, 3.801], [9.38, 7.404, 5.729], [8.929, 6.365, 2.476], [0.446, 0.196, 7.596], [2.252, 6.929, 3.11], [5.614, 0.441, 8.437], [5.558, 1.873, 7.373], [6.421, 6.343, 2.566], [7.859, 0.433, 5.258], [5.356, 4.269, 3.216], [6.393, 8.52, 7.918], [8.526, 0.682, 2.088], [7.226, 7.646, 9.243], [6.346, 8.346, 1.216], [4.147, 5.601, 6.502], [9.487, 6.035, 0.053], [6.315, 3.455, 7.573], [6.766, 8.34, 2.846], [3.36, 5.687, 2.575], [5.198, 9.537, 0.531], [8.147, 9.266, 3.555], [3.945, 7.084, 3.471], [9.498, 1.033, 9.078], [8.842, 7.445, 3.865], [1.951, 9.229, 4.764], [8.949, 8.972, 6.399], [9.062, 2.76, 5.615], [4.108, 1.601, 8.48], [2.754, 7.61, 4.792], [0.093, 7.887, 7.71], [1.381, 6.542, 5.894], [1.716, 7.34, 1.357], [5.875, 6.748, 0.886], [4.56, 8.543, 8.543], [7.107, 8.643, 6.346], [3.457, 8.774, 5.916], [8.085, 5.099, 5.568], [0.795, 0.587, 5.879], [4.596, 7.888, 0.691], [3.988, 2.48, 6.805], [5.577, 7.03, 8.769], [2.237, 0.239, 7.036], [1.617, 0.431, 1.096], [3.536, 4.066, 6.014], [5.095, 5.881, 3.758], [1.594, 8.596, 8.38], [3.436, 7.243, 1.759], [1.033, 4.872, 5.705], [4.271, 2.692, 4.987], [1.007, 2.29, 1.82], [4.181, 4.185, 7.641], [5.018, 4.609, 5.074], [6.368, 8.859, 4.75], [1.798, 7.044, 7.634]], "C": [[2.877, 1.604, 7.505], [5.126, 1.676, 5.824], [8.124, 6.637, 5.145], [3.079, 2.26, 4.046], [1.406, 8.608, 0.466], [8.42, 0.352, 0.494], [6.95, 4.341, 0.255], [4.059, 4.245, 2.39], [8.789, 7.346, 9.041], [0.627, 6.135, 1.482], [6.625, 3.423, 2.842], [7.146, 3.377, 8.872]], "H": [[6.311, 2.44, 2.466], [4.164, 2.266, 9.458], [2.104, 2.333, 7.762], [8.472, 2.762, 1.78], [7.274, 3.325, 3.713], [1.769, 2.146, 9.324], [1.84, 6.111, 8.392], [4.681, 0.749, 1.289], [4.204, 4.042, 1.317], [9.004, 2.398, 3.283], [7.719, 2.476, 9.1], [9.496, 5.008, 8.981], [3.505, 4.17, 8.624]], "N": [[1.65, 3.616, 2.197], [1.015, 1.732, 0.318], [7.726, 5.641, 2.388], [9.059, 2.112, 2.307], [1.769, 1.037, 2.335], [0.698, 1.989, 5.417], [7.822, 1.932, 5.621], [2.125, 3.987, 5.604], [9.23, 4.234, 5.592]]}}, "run_times": ["melt and quenches on learned NEPs in LAMMPS, and an anneal on PET-MAD-S 1.6, 6 runs (106 to 110 atoms): 5,816 to 6,937 s each on 4 vCPUs (AMD EPYC).", "r²SCAN+rVV10 relaxation in VASP, 6 runs (106 to 110 atoms): 526 to 1,326 s each on 16 vCPUs (AMD EPYC, Intel Xeon).", "r²SCAN response to a field in VASP, 4 runs (106 to 110 atoms): 866 to 1,137 s each on 16 vCPUs (AMD EPYC).", "r²SCAN+rVV10 force constants in VASP, 4 runs (106 to 110 atoms): 509 to 651 s each on 16 vCPUs (AMD EPYC).", "r²SCAN+rVV10 elastic constants in VASP, 6 runs (106 to 110 atoms): 669 to 1,182 s each on 16 vCPUs (AMD EPYC, Intel Xeon).", "HSE06 levels in VASP, 4 runs (106 to 110 atoms): 73 to 122 s each on 16 vCPUs (AMD EPYC).", "r²SCAN optical spectrum in VASP, 4 runs (106 to 110 atoms): 195 to 362 s each on 16 vCPUs (AMD EPYC, Intel Xeon)."]}